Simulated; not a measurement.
{"formula": "SrLa2IrO6", "space_group": "P2_1/c", "property": "surface energy and band edges", "of": {"face": "(0 1 0)", "termination": "O, with O at 0.33 Å and LaO at 0.98 Å beneath it as cut"}, "method": {"name": "r²SCAN on a slab, with HSE06 for the band edges that are marked so", "program": "dft", "known_error": "Magnets with a gap are untested, and on ten faces of other crystals ionisation energies were on average 0.8 eV too low in r²SCAN and 0.4 eV off in HSE06, and up to 1.7 and 1.1 too low."}, "notes": ["The slab was started in the crystal's magnetic order, and no other was tried at the face.", "The moments are sizes, for each element's outermost atoms, however deep those lie. Each is within a sphere whose radius is about 0.4 of its atom's shortest bond, so a change in that bond at the face changes the value by that alone.", "The cut breaks 12.5 La–O (2.44 to 2.87 Å), 4.2 Ir–O (2.02 Å) and 4.2 Sr–O (2.38 Å) bonds per nm², for the two new faces together.", "The slab's atoms weren't shaken in DFT, so any distortion that orders the orbitals at the face may have been missed. In our tests with a U on six faces whose ions have a choice of orbitals, shaking lowered two surface energies, by 12 and 23%.", "The slab is bare and stoichiometric. A learned potential (PET-OMat) chose its cut and starting positions, from which r²SCAN relaxed it, with its middle held. A reconstruction may have been missed.", "The remaining notes are on the crystal's structure and ground state.", "The ground state's band edges weren't searched for again with spin–orbit coupling, so its gap with that may be too wide. The ground state's two gaps alone don't show whether spin–orbit coupling has inverted the bands.", "With spin–orbit coupling a gap in r²SCAN is usually too narrow, unless the bands are inverted, so it needn't be nearer the real one than the gap without.", "The magnetic orders were compared without spin–orbit coupling, which is strong on Ir, and can change which is lowest.", "r²SCAN can choose the wrong magnetic order, or give one to a crystal that really has none."], "caution": "Some of these results are doubtful; see the notes after them.", "structure": {"cell": {"a": 5.729, "b": 6.09, "c": 10.166, "beta": 124.54}, "sites": [["La", "4e", 0.2287, 0.0588, 0.7445], ["Sr", "2a", 0, 0, 0], ["Ir", "2d", 0.5, 0, 0.5], ["O", "4e", 0.1578, 0.1684, 0.4495], ["O", "4e", 0.2657, 0.7224, 0.4259], ["O", "4e", 0.4006, 0.0655, 0.2737]], "relaxed_in": "r²SCAN", "starting_structure": "a guess, made by putting other elements into a known structure and scaling its cell", "slab": {"atoms": 120, "thickness_A": 18.3, "surface_cell": {"a": 10.13, "b": 10.17, "gamma": 111.2}}}, "values": {"surface_energy_J_per_m2": null, "ionisation_energy_eV": 3.51, "electron_affinity_eV": 3.16, "ionisation_energy_hse06_eV": 4.26, "electron_affinity_hse06_eV": 2.63, "gap_at_face_eV": 0.36, "tensile_surface_stress_averaged_over_directions_N_per_m": 0.8, "outer_atoms_move_out_from_slab_middle_A": {"O": -0.46}, "moment_within_spheres_of_topmost_atoms_μB": {"Ir": 0.46}, "their_moment_within_spheres_in_the_crystal_μB": {"Ir": 0.49}}, "ground_state": {"method": "r²SCAN", "program": "dft", "energy_above_hull_meV_per_atom": 75, "magnetic_order": "antiferromagnetic"}, "notes_on_the_results": {"notes": ["Relaxed in a learned potential, the crystal would itself distort in this face's cell. That may have lowered the surface energy by up to 0.13 J/m², so it isn't given as a value. The slab's free planes may have distorted too, so its other values are less sure.", "The values leave out spin–orbit coupling, which takes the crystal's gap from 0.36 to 0.25 eV, and can move both band edges. If it inverts the bands, the real face may have states that cross the gap.", "The remaining notes are on the crystal's structure and ground state.", "Without a U, the gap in r²SCAN of a compound with moments on an open d shell can be several times too narrow.", "Spin–orbit coupling takes the ground state's largest spin moment from 0.49 to 0.26 μB."]}, "run_times": {"this_property": ["The learned potential PET-OMat, first guess at the structure, which DFT may not use (40 atoms): 17 s on 4 vCPUs (AMD EPYC).", "The learned potential PET-OMat, screening and relaxations of candidate slabs, 5 runs: from 1.9 min (at most 96 atoms, 1 face) to 10 min (at most 200 atoms, 9 faces) on 16 vCPUs (Intel Xeon), summing to 21 min.", "r²SCAN relaxation in a fixed cell, 6 runs (spin-polarised, cell with vacuum): from 2.7 min (80 atoms, 9 k-points, 8 steps) to 14 min (80 atoms, 24 k-points, 9 steps) on 16 vCPUs, summing to 46 min.", "r²SCAN relaxation in a fixed cell (120 atoms, 24 k-points, spin-polarised, cell with vacuum, 15 steps): 18 min on 32 vCPUs (Intel Xeon).", "r²SCAN single point, 10 runs (spin-polarised): from 21 s (40 atoms, 60 k-points) to 5.6 min (120 atoms, 10 k-points, cell with vacuum) on 16 vCPUs, summing to 25 min.", "r²SCAN single point (120 atoms, 54 k-points, spin-polarised, cell with vacuum): 16 min on 32 vCPUs (Intel Xeon).", "r²SCAN single point with band energies, 4 runs (spin-polarised): from 24 s (40 atoms, 12 k-points, bands at 1 k-point) to 6.6 min (120 atoms, 10 k-points, bands at 14 k-points, cell with vacuum) on 16 vCPUs, summing to 13 min.", "r²SCAN single point with band energies (120 atoms, 54 k-points, bands at 14 k-points, spin-polarised, cell with vacuum): 15 min on 32 vCPUs (Intel Xeon).", "HSE06 single point with band energies (40 atoms, 12 k-points, bands at 2 k-points, spin-polarised): 2.2 min on 32 vCPUs (Intel Xeon).", "HSE06 single point, 2 runs (80 atoms, spin-polarised, cell with vacuum): 11 min (4 k-points) and 13 min (3 k-points) on 16 vCPUs (Intel Xeon).", "Together these used 62 vCPU-hours.", "These runs were for 3 cuts of its faces together."]}}